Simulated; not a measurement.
{"material": "amorphous Al₅₇Si₃₆Ca₇ oxide", "nominal_atomic_percent": {"Al": 21.55, "Ca": 2.65, "O": 62.19, "Si": 13.61}, "how_its_cells_were_made": "The learned potential PET-MAD-S 1.6 cooled 6 melts of about 102 atoms (starting temperature 3700 to 4100 K) at 82 to 91 K/ps, with its pressure corrected to DFT's, to 45% of their starting temperature, and then to 300 K in a few ps. VASP, in r²SCAN+rVV10 without spin, then relaxed each glass's atoms and volume at 0 K. Springs kept the hot anions from pairing. So fast a quench leaves more disorder than a real glass has, and the composition may really crystallise or unmix.", "cell": "Number 6 of 6. One cell's values scatter about the glass's.", "atoms_in_the_cell": {"Al": 22, "Ca": 2, "O": 63, "Si": 14}, "structure": {"method": "A learned potential's quench, last relaxed in r²SCAN+rVV10 by our DFT code.", "cubic_cell_side_angstrom": 10.669, "positions_angstrom": {"Al": [[6.59, 10.26, 6.21], [8.09, 2.97, 1.45], [9.84, 7.3, 4.67], [7.17, 4.21, 9.36], [4.1, 5.34, 8.94], [3.59, 3.32, 2.99], [8.41, 8.35, 2.62], [3.33, 3.13, 0.18], [0.37, 8.5, 0.11], [10.24, 5.44, 9.73], [1.72, 8.51, 5.67], [0.83, 9.43, 3.16], [10.53, 1.93, 6.57], [5.62, 4.9, 0.93], [1.57, 1.67, 8.99], [4.48, 5.63, 4.01], [9.47, 5.25, 6.49], [8.51, 5.19, 3.49], [2.86, 8.9, 0.87], [2.91, 8.42, 8.43], [1.27, 5.43, 4.35], [8.22, 7.03, 10.24]], "Ca": [[4.01, 0.36, 4.32], [8.34, 0.43, 9.32]], "O": [[3.25, 7.87, 6.57], [5.72, 4.89, 8.28], [5.71, 7.08, 6.76], [7.35, 4.12, 4.19], [2.22, 9.54, 4.26], [5.88, 8.92, 9.88], [4.13, 7.12, 9.15], [4.6, 7.29, 4.36], [7.74, 8.99, 6.24], [9.09, 1.69, 0.62], [10.17, 7.13, 10.16], [4.88, 2.71, 4.19], [0.77, 5.53, 2.64], [1.37, 8.67, 7.58], [0.45, 4.43, 0.12], [7.77, 2.77, 8.61], [0.71, 0.57, 7.77], [2.66, 5.0, 8.1], [1.03, 7.11, 4.89], [2.43, 3.78, 1.55], [10.02, 8.55, 3.41], [0.98, 2.87, 7.78], [7.8, 7.59, 8.62], [8.2, 6.94, 3.71], [7.74, 5.25, 6.86], [9.84, 5.4, 4.71], [8.49, 5.3, 9.73], [10.66, 5.24, 8.0], [5.04, 9.51, 5.79], [10.1, 10.01, 0.19], [4.21, 7.83, 1.02], [6.67, 2.68, 6.26], [4.24, 4.6, 10.5], [5.03, 4.84, 2.55], [0.22, 2.98, 2.53], [9.46, 7.15, 6.48], [0.37, 0.49, 2.46], [6.38, 0.05, 7.97], [5.38, 4.85, 5.55], [0.13, 9.55, 5.73], [3.11, 2.28, 9.39], [2.96, 4.79, 4.0], [1.22, 4.52, 5.87], [9.37, 3.41, 6.49], [4.35, 2.31, 1.41], [6.76, 3.67, 0.33], [6.59, 0.57, 4.76], [8.16, 7.92, 1.0], [5.45, 0.2, 2.46], [8.89, 1.14, 7.02], [9.53, 9.35, 8.11], [6.2, 6.37, 0.03], [3.85, 9.92, 8.57], [0.31, 1.67, 4.92], [5.51, 0.67, 10.36], [0.91, 1.44, 10.58], [2.0, 8.54, 10.0], [8.75, 4.5, 1.94], [7.86, 9.96, 2.83], [3.35, 10.54, 1.05], [7.37, 1.93, 2.62], [1.31, 8.65, 1.67], [2.49, 1.92, 3.48]], "Si": [[6.94, 0.51, 3.18], [5.31, 10.26, 9.11], [8.08, 2.56, 7.04], [0.21, 9.76, 7.31], [5.14, 7.6, 10.42], [0.88, 1.82, 3.45], [8.55, 8.21, 7.36], [10.44, 0.79, 0.83], [1.34, 4.44, 7.43], [4.69, 7.95, 5.82], [6.14, 3.41, 4.9], [6.2, 5.57, 6.83], [0.85, 4.27, 1.68], [4.69, 0.73, 1.12]]}}, "density": {"method": "The volume that VASP's r²SCAN+rVV10 gave after the learned potential's quench.", "known_error": "It was 4% from the measured density (root mean square) in 45 oxide glasses and dense films.", "g_per_cm3": 2.84}, "thermal_conductivity": {"method": "Calculated by the harmonic theory of Allen and Feldman, in r²SCAN+rVV10 without spin, by our plane-wave PAW DFT code. That relaxed the cell's atoms again at its volume, to 0.003 eV/Å, and found its force constants by perturbation theory, at 500 eV and Γ. They were interpolated to 4×4×4 wavevectors, with the long-ranged forces of the Born charges. A mode's diffusivity sums its couplings to the others by the heat flux, and we gave that sum's delta function a Gaussian's standard deviation of 1.5 meV, which is four spacings of the lower half of the modes. The modes have Bose–Einstein statistics, and the structure is frozen at every temperature. Anharmonicity, the long free paths of sound waves, any electrons' heat and a film's interfaces are left out.", "known_error": "It usually reads low, and it failed its check on films. For about 55 bulk oxide glasses at room temperature, it gave a median 0.8 of the measured value, and 0.65 to 1.1 for eight in ten. About a quarter of those were measured as diffusivities, which we multiplied by our own heat capacities. For 19 oxide and nitride films the median was 0.8 too, but that range was 0.5 to 1.6, and it predicted the changes between one laboratory's films no better than assuming none. In–Zn and In–Ga–Zn oxides read 0.45 to 0.75, and no oxide of Hf or Zr could be checked. Other temperatures are nearly unchecked, and the cold values can be much lower still, as Si₃N₄'s was at 100 K.", "at_300_k_w_per_m_k": 1.13, "along_x_y_and_z_at_300_k_w_per_m_k": [1.09, 1.07, 1.24], "by_temperature_w_per_m_k": {"100 K": 0.492, "150 K": 0.734, "200 K": 0.91, "250 K": 1.04, "300 K": 1.13, "400 K": 1.26, "500 K": 1.34, "600 K": 1.38}}, "dielectric_response": {"method": "Perturbation theory in r²SCAN+rVV10 by our DFT code, on a shifted 2×2×2 mesh, with the ions' part from the harmonic modes at Γ. One soft mode can dominate that part in a cell.", "known_error": "These weren't themselves checked against measurements. In 356 oxide cells both constants were a median 2% above those of a method in VASP, whose static constant erred by about 25% against measured oxides. That one was 1.6 to 1.8 times too high for five of nine films with much La or Zr, and only 0.4 to 0.6 of the four highest measured constants, those of Nb₂O₅, SrTa₂O₆, LaLuO₃ and a bismuth borate.", "electronic_dielectric_constant": 2.6, "static_dielectric_constant": 6.84, "mean_born_charges_e": {"Al": 2.77, "Ca": 2.42, "O": -1.74, "Si": 3.16}}, "run_times": ["r²SCAN+rVV10 relaxation, perturbation theory with a field and Allen–Feldman sums in our DFT code (101 atoms): 396 s on 16 vCPUs (AMD EPYC)."]}